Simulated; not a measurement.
{"formula": "C18H14F2N2Si", "space_group": "P-1", "property": "relaxed structure and formation energy", "method": {"name": "r²SCAN+rVV10", "program": "dft", "known_error": "On molecular and organic crystals with hydrogen in our tests, none with a Hubbard U, it put 14 formation energies 0.1 eV per atom below their measured enthalpies, and made volumes 5% too small, on average. Its competing phases and elements may have used any of our builds. Put on one zero, their energies agreed within 0.13 meV per atom in nine of ten, but about one magnetic run in fifty ended in another state."}, "notes": ["The hull is built from a list of measured and predicted phases of these elements, in the same method. Most of those were relaxed by a learned potential and then loosely by DFT, which in a few left the potential's cell as it was.", "The formation energy leaves out zero-point energy, which matters with so much hydrogen.", "The cohesive energy is relative to free atoms, and not to free molecules.", "An organic compound can lie far above the hull and still keep, since its bonds change only over high barriers.", "The groups are judged by their atoms' distances, and leave out bonds to metals.", "A label such as N1 counts that element's sites, in the structure's order.", "The formation energy is relative to N₂ molecules, H₂ molecules, diamond Si, graphite and F₂ molecules.", "Our list of phases has no other structure of this formula, so none was compared.", "In a crystal of molecules, the gap in r²SCAN+rVV10 was typically 35 to 45% narrower than by G₀W₀ in our tests."], "structure": {"cell": {"a": 8.339, "b": 8.977, "c": 10.812, "alpha": 104.87, "beta": 106.83, "gamma": 93.61}, "sites": [["N", "2i", 0.2039, 0.4584, 0.3308], ["N", "2i", 0.2511, 0.4558, 0.4518], ["H", "2i", 0.0299, 0.9093, 0.5413], ["H", "2i", 0.0512, 0.372, 0.0711], ["H", "2i", 0.0708, 0.9071, 0.7739], ["H", "2i", 0.0906, 0.143, 0.9053], ["H", "2i", 0.2109, 0.7018, 0.8607], ["H", "2i", 0.2379, 0.5974, 0.0625], ["H", "2i", 0.242, 0.1911, 0.7773], ["H", "2i", 0.2986, 0.4891, 0.7048], ["H", "2i", 0.2742, 0.0913, 0.5508], ["H", "2i", 0.308, 0.9785, 0.9795], ["H", "2i", 0.4316, 0.2694, 0.387], ["H", "2i", 0.4489, 0.8612, 0.4803], ["H", "2i", 0.4782, 0.0413, 0.2202], ["H", "2i", 0.5128, 0.6569, 0.0294], ["Si", "2i", 0.1209, 0.6938, 0.3106], ["C", "2i", 0.0882, 0.8165, 0.5752], ["C", "2i", 0.1139, 0.8168, 0.7087], ["C", "2i", 0.1355, 0.6991, 0.4868], ["C", "2i", 0.144, 0.2991, 0.1026], ["C", "2i", 0.1672, 0.1701, 0.0101], ["C", "2i", 0.191, 0.701, 0.7569], ["C", "2i", 0.2092, 0.5818, 0.5374], ["C", "2i", 0.2397, 0.5822, 0.6711], ["C", "2i", 0.2386, 0.3324, 0.2387], ["C", "2i", 0.2874, 0.0775, 0.0522], ["C", "2i", 0.3227, 0.7251, 0.2744], ["C", "2i", 0.3432, 0.668, 0.1475], ["C", "2i", 0.359, 0.2393, 0.2812], ["C", "2i", 0.3634, 0.2138, 0.7631], ["C", "2i", 0.3837, 0.1128, 0.1878], ["C", "2i", 0.3812, 0.1577, 0.6361], ["C", "2i", 0.4624, 0.8135, 0.3815], ["C", "2i", 0.4984, 0.7, 0.1285], ["F", "2i", 0.0328, 0.4089, 0.8181], ["F", "2i", 0.0546, 0.8626, 0.312]], "relaxed_in": "r²SCAN+rVV10", "before_relaxation": {"source": "a measured one from the Crystallography Open Database", "space_group": "P-1", "cell": {"a": 8.502, "b": 9.12, "c": 11.061, "alpha": 105.73, "beta": 107.02, "gamma": 93.71}, "sites": [["N", "2i", 0.207, 0.453, 0.3248], ["N", "2i", 0.2523, 0.4521, 0.4437], ["H", "2i", 0.0449, 0.892, 0.5364], ["H", "2i", 0.0722, 0.3525, 0.0731], ["H", "2i", 0.0805, 0.8916, 0.7533], ["H", "2i", 0.1082, 0.1353, 0.9209], ["H", "2i", 0.2043, 0.6996, 0.8305], ["H", "2i", 0.2392, 0.6126, 0.072], ["H", "2i", 0.2723, 0.2083, 0.7851], ["H", "2i", 0.2854, 0.5015, 0.6881], ["H", "2i", 0.2915, 0.1168, 0.5725], ["H", "2i", 0.3054, 0.9836, 0.9907], ["H", "2i", 0.4225, 0.2586, 0.3681], ["H", "2i", 0.4536, 0.8449, 0.4615], ["H", "2i", 0.4629, 0.0472, 0.2138], ["H", "2i", 0.4934, 0.6586, 0.0373], ["Si", "2i", 0.1221, 0.6965, 0.3073], ["C", "2i", 0.0927, 0.8114, 0.5658], ["C", "2i", 0.115, 0.8122, 0.6958], ["C", "2i", 0.1388, 0.6956, 0.478], ["C", "2i", 0.1502, 0.2892, 0.1021], ["C", "2i", 0.1729, 0.1614, 0.0119], ["C", "2i", 0.1874, 0.6977, 0.7413], ["C", "2i", 0.209, 0.58, 0.5274], ["C", "2i", 0.2353, 0.5804, 0.6574], ["C", "2i", 0.2419, 0.3244, 0.235], ["C", "2i", 0.2894, 0.0711, 0.0532], ["C", "2i", 0.319, 0.7238, 0.2709], ["C", "2i", 0.334, 0.6689, 0.1448], ["C", "2i", 0.3589, 0.234, 0.2769], ["C", "2i", 0.376, 0.2255, 0.771], ["C", "2i", 0.3821, 0.1086, 0.1855], ["C", "2i", 0.3874, 0.1708, 0.6451], ["C", "2i", 0.4609, 0.8051, 0.3749], ["C", "2i", 0.4855, 0.6953, 0.124], ["F", "2i", 0.0261, 0.4117, 0.8168], ["F", "2i", 0.0539, 0.8587, 0.3094]]}}, "values": {"formation_energy_eV_per_atom": -0.18, "energy_above_hull_meV_per_atom": 256, "cohesive_energy_eV_per_atom": 5.25, "band_gap_eV": 2.25, "gap_is_direct": false, "least_direct_gap_eV": 2.3, "density_g_per_cm3": 1.46, "volume_Å3_per_atom": 10.01, "magnetic_order": "none", "covalent_groups_of_non_metals_per_formula_unit": {"C18H14F2N2Si": 1}, "dimensions_of_bonding": 0, "is_polar": false, "nearest_neighbours_Å": {"H–C": 1.08, "N–N": 1.26, "C–C": 1.38, "Si–F": 1.61}, "neighbours": {"N1 and N2": "1 N at 1.26 Å and 1 C at 1.40 to 1.41 Å (N–N–C 112 to 115°)", "H1, H2, H3, H4, H5, H6, H7, H8, H9, H10, H11, H12, H13 and H14": "1 C at 1.08 to 1.09 Å", "Si": "2 F at 1.61 and 1.64 Å (96° apart) and 2 C at 1.85 and 1.86 Å [SiF₂C₂, with angles of 96 to 123°]", "C1, C2, C4, C5, C6, C8, C10, C12, C13, C14, C15, C16, C17 and C18": "1 H at 1.08 to 1.09 Å and 2 C at 1.38 to 1.40 Å (C–C–C 119 to 121°)", "C3 and C11": "2 C at 1.39 to 1.40 Å (117 to 118° apart) and 1 Si at 1.85 to 1.86 Å", "C7 and C9": "2 C at 1.39 to 1.40 Å and 1 N at 1.40 to 1.41 Å", "F1 and F2": "1 Si at 1.61 to 1.64 Å"}, "lowest_mixture_of_other_formulas": [{"formula": "C", "share_of_atoms": 0.419}, {"formula": "CH4", "space_group": "I-43m", "share_of_atoms": 0.338, "formation_energy_eV_per_atom": -0.258, "structure_is_from": "the Materials Project"}, {"formula": "Si(NH3)2F4", "space_group": "P2_1/c", "share_of_atoms": 0.132, "formation_energy_eV_per_atom": -1.666, "structure_is_from": "the Materials Project"}, {"formula": "Si(NH3)2F4·2NH3", "space_group": "Cmce", "share_of_atoms": 0.071, "formation_energy_eV_per_atom": -1.173, "structure_is_from": "the Materials Project"}, {"formula": "Si2N3H", "space_group": "Cmc2_1", "share_of_atoms": 0.041, "formation_energy_eV_per_atom": -1.14, "structure_is_from": "Alexandria"}], "energy_above_that_mixture_meV_per_atom": 256}, "measured": ["Measured at 120 K: a = 8.502 Å, b = 9.120 Å, c = 11.061 Å, α = 105.73°, β = 107.02° and γ = 93.71° (Journal of the American Chemical Society, 2006; COD 4110616). The relaxed volume is 5.0% smaller. In the measured cell, the relaxed fractional coordinates put every atom but H within 0.16 Å of its measured place, and every H within 0.32 Å. A measured place of H is often rough, above all where it was found with X-rays, which hardly see H and put it too near the atom that it is bonded to."], "notes_on_the_results": {"notes": ["DFT reaches this structure both by itself and after a learned potential has taken the relaxation's first steps. No distortion of lower symmetry was looked for, except any that an order of spins or orbitals brings, so the crystal may be unstable against one.", "Its volume ends 5% smaller than in the measured structure from which it began. The calculation leaves out thermal and zero-point expansion.", "The strongest bonds, judged by their lengths, form separate H₁₄SiC₁₈N₂F₂ groups, and the shortest contact between those is H–H at 2.07 Å. Between atoms other than H it is C–F at 3.16 Å.", "No moments survive from a start with parallel spins.", "The band gap is indirect, from the zone-boundary point k = (0, 0.5, −0.5) to the zone-boundary point k = (0.5, −0.5, 0). The least direct gap lies at a point near k = (0.25, −0.44, 0.09). Here k is in the reciprocal axes of the conventional cell."]}, "run_times": {"relaxation_and_ground_state": ["The learned potential PET-MAD, first guess at the structure, which DFT may not use (74 atoms): 78 s on 4 vCPUs (AMD EPYC).", "r²SCAN+rVV10 single point, 2 runs (74 atoms, 12 k-points, spin-polarised): 11 to 13 s each on 16 vCPUs (AMD EPYC).", "r²SCAN+rVV10 relaxation, 3 runs (74 atoms): from 67 s (72 k-points, 2 steps) to 84 s (12 k-points, 23 steps) on 16 vCPUs (Intel Xeon), summing to 3.9 min.", "r²SCAN+rVV10 single point with band energies, 3 runs (74 atoms, 18 k-points): from 14 s (bands at 30 k-points) to 28 s (bands at 78 k-points) on 16 vCPUs (AMD EPYC), summing to 57 s.", "Together these used 88 vCPU-minutes."]}}